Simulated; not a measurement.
{"formula": "CaAu2Ga", "space_group": "P6_3/mmc", "property": "Mössbauer parameters", "of": {"nucleus": "197Au"}, "method": {"name": "r²SCAN", "program": "dft", "known_error": "Those of linear gold(I) were 11 to 38% too small, and those of square-planar gold(III) up to 1.9 mm/s off, most of all where the measured one is near zero."}, "notes": ["Spin–orbit coupling is left out, which can move the gradients at and beside Au. In our tests it moved some heavy elements' by next to nothing, and Bi's in Bi₂Se₃ by over half.", "The line was fitted to shifts from −1.47 to +2.45 mm/s, so one outside that range may be further off."], "caution": "The crystal's structure or ground state is in some doubt; see the notes after the results.", "structure": {"cell": {"a": 4.515, "c": 9.311}, "sites": [["Ca", "2c", "1/3", "2/3", 0.25], ["Au", "4f", "1/3", "2/3", 0.5819], ["Ga", "2a", 0, 0, 0]], "relaxed_in": "r²SCAN", "starting_structure": "a calculated one from the Alexandria database"}, "values": {"sites": {"Au": {"isomer_shift_mm_per_s": null, "quadrupole_splitting_mm_per_s": 0.33, "Vzz_1e21_V_per_m2": 3.11, "asymmetry": 0, "Vzz_axis": "along c"}}}, "ground_state": {"method": "r²SCAN", "program": "dft", "energy_above_hull_meV_per_atom": 45, "magnetic_order": "none"}, "notes_on_the_results": {"notes": ["The parameters are for atoms at rest. Velocities are for the γ ray of 77.3 keV. The splitting has the sign of eQVzz, for the ground level's tabulated quadrupole moment Q of +547 mb (Stone, IAEA, INDC(NDS)-0833, 2021).", "At Au the isomer shift comes out as +3.78 mm/s.", "By Löwdin's projections in the DFT code, Au's d orbitals hold 9.64 electrons, and dxy + dx²−y² − (dxz + dyz)/2 − dz² is −0.04, with z along the axis of Vzz. These counts move charge from anions to cations, so they compare only between sites with like neighbours, and to about 0.03 electron. A positive imbalance makes Vzz more positive, but uneven p orbitals, which aren't counted, often outweigh it.", "The isomer shift is against a source in Pt, from the density at the nucleus by a straight line that is fitted to the measured shifts of 12 sites. It misses those by nearly a fifth of their range, so the shift isn't given as a value.", "The remaining notes are on the crystal's structure and ground state.", "The crystal lies 45 meV per atom above another structure of this formula, one from OQMD in space group Pnma."]}, "run_times": {"this_property": ["r²SCAN single point with electric field gradients (8 atoms, 2,916 k-points): 87 s on 4 vCPUs (Intel Xeon).", "r²SCAN single point with electric field gradients on a coarser k-mesh as a check (8 atoms, 1,372 k-points): 38 s on 4 vCPUs (Intel Xeon).", "r²SCAN single point (8 atoms, 726 k-points): 29 s on 4 vCPUs (Intel Xeon).", "Together these used 10 vCPU-minutes."]}}